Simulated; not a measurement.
{"formula": "NaHg2O2I", "space_group": "P6_222", "property": "relaxed structure and formation energy", "method": {"name": "r²SCAN", "program": "dft", "known_error": "On oxides and halides in our tests, it missed measured formation enthalpies by 0.07 eV per atom and volumes by 1% on average. Its competing phases and elements may have used any of our builds. Put on one zero, their energies agreed within 0.13 meV per atom in nine of ten, but about one magnetic run in fifty ended in another state."}, "notes": ["A learned potential took the relaxation's first steps, and DFT finished it. No distortion of lower symmetry was looked for, except any that an order of spins or orbitals brings, so the crystal may be unstable against one.", "The values with spin–orbit coupling rest on a further run, with no atom moved. All the others leave it out.", "The hull is built from a list of measured and predicted phases of these elements, in the same method. Most of those were relaxed by a learned potential and then loosely by DFT, which in a few left the potential's cell as it was.", "Our list of phases has no other structure of this formula, so none was compared.", "The gap in r²SCAN is typically 20 to 30% too narrow, by our tests.", "With spin–orbit coupling a gap in r²SCAN is usually too narrow, so it needn't be nearer the real one than the gap without."], "values": {"formation_energy_eV_per_atom": -0.824, "energy_above_hull_meV_per_atom": 0, "cohesive_energy_eV_per_atom": 2.31, "band_gap_eV": 1.86, "gap_is_direct": false, "least_direct_gap_eV": 2.09, "density_g_per_cm3": 7.4, "volume_Å3_per_atom": 21.8, "magnetic_order": "none", "formation_energy_with_spin_orbit_eV_per_atom": -0.828, "band_gap_with_spin_orbit_eV": 1.66, "least_direct_gap_with_spin_orbit_eV": 1.97, "dimensions_of_bonding": 3, "is_polar": false, "nearest_neighbours_Å": {"Hg–O": 2.04, "Na–O": 2.42, "Hg–I": 3.35}, "neighbours": {"Na": "4 O at 2.42 Å, 2 Na at 3.37 Å, 8 Hg at 3.75 Å and 4 I at 3.75 Å [NaO₄I₄ triangular dodecahedron]", "Hg": "2 O at 2.04 Å (180° apart), 3 I (2 at 3.35 and 1 at 3.37 Å) and 3 Hg (2 at 3.35 and 1 at 3.38 Å)", "O": "2 Hg at 2.04 Å (110° apart) and 2 Na at 2.42 Å", "I": "6 Hg (4 at 3.35 and 2 at 3.37 Å) and 4 Na at 3.75 Å"}, "lowest_mixture_of_other_formulas": [{"formula": "Hg2OI", "space_group": "C2/c", "share_of_atoms": 0.509, "formation_energy_eV_per_atom": -0.363, "structure_is_from": "the Materials Project"}, {"formula": "Na5IO6", "space_group": "C2/m", "share_of_atoms": 0.4, "formation_energy_eV_per_atom": -1.462, "structure_is_from": "the Materials Project"}, {"formula": "Hg12I", "space_group": "P-1", "share_of_atoms": 0.079, "formation_energy_eV_per_atom": -0.05, "structure_is_by_analogy": true}, {"formula": "HgO", "space_group": "Pnma", "share_of_atoms": 0.012, "formation_energy_eV_per_atom": -0.403, "structure_is_from": "the Materials Project"}], "energy_above_that_mixture_meV_per_atom": -46}, "measured": ["Measured at an unlisted temperature: a = 6.667 Å and c = 10.054 Å (Acta Chemica Scandinavica, 1964; COD 9012531). The relaxed volume is 1.4% larger. In the measured cell, the relaxed fractional coordinates put every atom within 0.03 Å of its measured place.", "Measured: volume 21.50 Å³/atom (diffraction)."], "structure": {"cell": {"a": 6.692, "c": 10.117}, "sites": [["Na", "3a", 0, 0, 0], ["Hg", "6f", 0.5, 0, 0.167], ["O", "6j", 0.1497, 0.2994, 0.5], ["I", "3d", 0.5, 0, 0.5]], "relaxed_in": "r²SCAN", "before_relaxation": {"source": "a measured one from the Crystallography Open Database", "space_group": "P6_222", "cell": {"a": 6.667, "c": 10.054}, "sites": [["Na", "3a", 0, 0, 0], ["Hg", "6f", 0.5, 0, 0.1667], ["O", "6j", 0.1521, 0.3042, 0.5], ["I", "3d", 0.5, 0, 0.5]]}}, "notes_on_the_results": {"notes": ["Through its 4 O and 4 I, Na shares faces with 2 Na and 4 Hg, edges with 4 Hg, and corners with 8 Na and 12 Hg. Through its 2 O and 3 I, Hg shares faces with 2 Na, edges with 2 Na and 4 Hg, and corners with 6 Na and 9 Hg (Hg–I–Hg 90 to 180°).", "The formation energy is relative to bcc Na, solid Hg, O₂ molecules and solid I₂.", "The relaxed crystal is itself among the listed phases, one from the Materials Project, and the Materials Project or the COD lists a sample in its space group.", "No moments survive from a start with parallel spins.", "The band gap is indirect, from M to Γ. The least direct gap lies at Γ."]}, "run_times": {"relaxation_and_ground_state": ["r²SCAN single point, 2 runs (18 atoms): 14 s (18 k-points) and 28 s (48 k-points, spin-polarised) on 4 vCPUs (AMD EPYC).", "r²SCAN relaxation (18 atoms, 48 k-points, 6 steps): 32 s on 4 vCPUs (AMD EPYC).", "r²SCAN relaxation (18 atoms, 144 k-points, 2 steps): 15 s on 16 vCPUs (AMD EPYC).", "r²SCAN single point with band energies, 2 runs (18 atoms, 48 k-points): 22 s (bands at 8 k-points) and 33 s (bands at 21 k-points) on 4 vCPUs (AMD EPYC).", "r²SCAN+SOC single point with band energies, 2 runs (18 atoms, 18 k-points): 30 s (bands at 8 k-points) and 32 s (with a search for the band edges over many further k-points) on 16 vCPUs (AMD EPYC).", "Together these used 29 vCPU-minutes."]}}